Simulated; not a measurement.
{"material": "Ti₅Sn₃ on AlAs(001)", "family": "metallic compounds on III–V and II–VI semiconductors", "design": {"semiconductor": "AlAs", "face": "(001)", "contact": "Ti5Sn3"}, "name": "Ti₅Sn₃ on AlAs(001)", "semiconductor": "AlAs", "semiconductor_face": "(001)", "contact": "Ti5Sn3", "contact_structure": "relaxed from COD 1541129", "contact_space_group": "P6_3/mcm", "spin": "none, so any magnetic order is left out", "terminating_element": null, "segregated_element": null, "method": "Periodic cells of alternating semiconductor and contact, each with two interfaces and its own orientation of the contact, which takes the strain. The learned potential PET-MAD chose each cell's endings and arrangement. Our DFT code then relaxed all but the semiconductor's middle in r²SCAN (PAW, 480 eV). A barrier joins r²SCAN's Fermi level to the bulk's HSE06 band edges through the electrostatic potential in that middle, with spin–orbit coupling in the valence edge. It and the interface energy are means of the cell's two interfaces. The interface energy is against the bulk semiconductor and the strained contact, whose strain energy is the learned potential's, at the chemical potentials given, which are in the middle of any range that is left free, and against the pure element for any added atoms. That with no reservoir has each cell at the potentials that favour it least, of those that the two crystals allow. A relaxation has settled once its forces are under 0.12 eV/Å and the next step promises under 0.03 eV, or once they are under 0.35 eV/Å and two steps have gained under 0.03 eV.", "check_against_measurements": {"summary": "This method failed its comparison with measurements on such contacts. Against 47 published barriers of cleanly laid contacts on III–V crystals, nearly all pure metals and two on an antimony-covered face, it was 0.30 eV off (root mean square), and 0.19 eV too low on average. The difference between two contacts on one crystal was 0.22 eV off, which is worse than the 0.17 eV of predicting none, though the difference between two semiconductors under one metal did beat that. These compounds, the ordered alloys and interface energies are unchecked. So these values are this method's, and aren't known to be a real contact's.", "properties": {}}, "notes": ["arsenic's chemical potential is against its layers as r²SCAN relaxed them, which lie much further apart than in grey arsenic", "every interface is clean and at 0 K; the search lets the outer 3 to 4 Å of each crystal mix, which for a reactive metal can take up most or all of the contact, as that may be only 11 Å thick", "the search is short and can miss the lowest arrangement, and the barriers have no image lowering or band bending", "the k-mesh is shifted to leave out the zone's centre, so states at a band's very edge aren't sampled; a negative barrier means that the Fermi level lies in the band, and its size is rough", "VASP supplied the band edges' small steps from the k-mesh to the true extrema, and the spin–orbit shift"], "caution": "Some of these results are doubtful; see the notes after them.", "electron_barrier_eV": 0.89, "hole_barrier_eV": 1.1, "hse06_band_gap_eV": 1.99, "interface_energy_J_per_m2": 0.39, "interface_energy_with_no_reservoir_J_per_m2": 1.05, "values_are": "means over the cells", "cells_without_a_result": 0, "barrier_standard_error_eV": 0.14, "barrier_standard_error_is": "from the 0.14 eV by which such a contact's cells usually scatter", "chemical_potentials_against_the_elements_eV": {"Al": -0.63, "As": -0.63, "Ti": -0.36, "Sn": -0.59}, "cells": [{"contact_face": "(10-10)", "contact_strains_percent": [5.9, 4.6], "area_angstrom2": 96.7, "formula": "Al48As55Sn24Ti50", "electron_barrier_eV": 0.89, "hole_barrier_eV": 1.1, "interface_energy_J_per_m2": 0.39, "rough_electron_barriers_at_the_semiconductors_upper_and_lower_faces_from_the_field_in_its_middle_eV": [0.94, 0.84], "k_mesh": [6, 2, 1], "largest_force_eV_per_angstrom": 0.093, "relaxation_settled": true, "thickest_mixed_layer_angstrom": 3.0, "contact_atoms": 74, "contact_atoms_over_3.6_angstrom_from_the_semiconductors": 47, "structure_from_the_learned_potential": {"lattice_angstrom": [[4.014, 4.014, 0.0], [-12.041, 12.041, 0.0], [-2.605, -0.91, 39.032]], "species": ["Ti", "Ti", "Ti", "Ti", "Sn", "Sn", "Sn", "Sn", "Sn", "Sn", "Sn", "Sn", "Ti", "Ti", "Ti", "Ti", "Ti", "Ti", "Ti", "Ti", "As", "As", "As", "As", "Ti", "As", "As", "Al", "Al", "Al", "Al", "Al", "Al", "As", "As", "As", "As", "As", "As", "Al", "Al", "Al", "Al", "Al", "Al", "As", "As", "As", "As", "As", "As", "Al", "Al", "Al", "Al", "Al", "Al", "As", "As", "As", "As", "As", "As", "Al", "Al", "Al", "Al", "Al", "Al", "As", "As", "As", "As", "As", "As", "Al", "Al", "Al", "Al", "Al", "Al", "As", "As", "As", "As", "As", "As", "Al", "Al", "Al", "Al", "Al", "Al", "As", "As", "As", "As", "As", "As", "Al", "Al", "Al", "Al", "Al", "Al", "As", "As", "As", "As", "As", "As", "Al", "Al", "Al", "Al", "Al", "Al", "As", "Ti", "As", "As", "As", "Ti", "Ti", "As", "Ti", "Ti", "Ti", "Ti", "Ti", "Ti", "As", "As", "Ti", "Ti", "Ti", "Sn", "Ti", "Sn", "Sn", "Sn", "Ti", "Ti", "Ti", "Ti", "Ti", "Ti", "Ti", "Ti", "Sn", "Sn", "Sn", "Sn", "Sn", "Sn", "Sn", "Sn", "Ti", "Ti", "Ti", "Ti", "Ti", "Ti", "Ti", "Ti", "Sn", "Sn", "Ti", "Ti", "Ti", "Ti", "Sn", "Sn", "Ti", "Ti", "Ti", "Ti"], "cartesian_positions_angstrom": [[-8.008, 14.068, -15.787], [-4.062, 6.085, -15.599], [-10.022, 12.049, -15.692], [-2.056, 8.104, -15.49], [-1.044, 5.362, -15.357], [-0.692, 1.024, -15.402], [-7.062, 6.841, -15.273], [-7.32, 11.089, -15.314], [1.875, 2.449, -14.03], [-5.917, 13.705, -13.904], [-4.406, 8.235, -13.776], [-3.671, 3.921, -13.79], [-5.351, 10.866, -13.282], [1.304, 5.277, -13.442], [-0.8, 3.37, -13.405], [-7.279, 8.788, -13.252], [-11.645, 11.879, -13.05], [-5.804, 5.746, -12.975], [-8.472, 12.388, -13.023], [-2.165, 6.312, -12.96], [-0.64, 1.659, -11.521], [-3.701, 10.752, -11.403], [-0.283, 5.262, -11.402], [-7.796, 10.459, -11.398], [1.68, 3.376, -11.339], [-4.002, 6.379, -11.251], [-7.942, 14.146, -11.174], [-10.111, 12.718, -10.826], [-5.786, 10.171, -10.032], [-5.948, 6.133, -9.831], [-2.074, 5.968, -9.853], [-9.849, 9.961, -9.842], [1.671, 5.904, -9.791], [1.885, 3.783, -8.646], [-5.928, 8.171, -8.531], [-1.97, 8.051, -8.527], [-2.116, 3.957, -8.496], [-10.034, 11.983, -8.503], [-5.906, 12.008, -8.454], [3.914, 3.978, -7.211], [-0.022, 3.94, -7.131], [-7.998, 12.079, -7.121], [-3.968, 8.069, -7.078], [-7.931, 8.09, -7.062], [-0.036, 8.021, -7.017], [-8.018, 10.085, -5.674], [-8.031, 14.068, -5.702], [-4.013, 6.048, -5.675], [-3.984, 10.071, -5.678], [-0.024, 1.946, -5.711], [-0.017, 5.966, -5.692], [-6.021, 6.021, -4.257], [-6.021, 10.034, -4.257], [-2.007, 2.007, -4.257], [-2.007, 6.021, -4.257], [-10.034, 10.034, -4.257], [2.007, 2.007, -4.257], [-6.021, 8.028, -2.838], [-6.021, 12.041, -2.838], [-2.007, 4.014, -2.838], [-2.007, 8.028, -2.838], [-10.034, 12.041, -2.838], [2.007, 4.014, -2.838], [-4.014, 4.014, -1.419], [-4.014, 8.028, -1.419], [0.0, 0.0, -1.419], [0.0, 4.014, -1.419], [-8.028, 8.028, -1.419], [-8.028, 12.041, -1.419], [-4.014, 6.021, 0.0], [-4.014, 10.034, 0.0], [0.0, 2.007, 0.0], [0.0, 6.021, 0.0], [-8.028, 10.034, 0.0], [-8.028, 14.048, 0.0], [-2.007, 2.007, 1.419], [-2.007, 6.021, 1.419], [-10.034, 10.034, 1.419], [2.007, 2.007, 1.419], [-6.021, 6.021, 1.419], [-6.021, 10.034, 1.419], [-2.007, 4.014, 2.838], [-2.007, 8.028, 2.838], [-10.034, 12.041, 2.838], [2.007, 4.014, 2.838], [-6.021, 8.028, 2.838], [-6.021, 12.041, 2.838], [0.0, 0.0, 4.257], [0.0, 4.014, 4.257], [-8.028, 8.028, 4.257], [-8.028, 12.041, 4.257], [-4.014, 4.014, 4.257], [-4.014, 8.028, 4.257], [-0.004, 2.004, 5.716], [0.043, 6.028, 5.744], [-8.046, 10.042, 5.7], [-8.091, 14.065, 5.693], [-3.975, 6.015, 5.65], [-4.007, 10.017, 5.619], [-1.997, 10.003, 6.983], [-5.972, 9.962, 7.054], [-10.105, 10.059, 7.082], [-2.007, 6.028, 7.119], [-10.072, 14.034, 7.168], [-1.955, 2.054, 7.224], [-5.99, 12.025, 8.348], [-6.014, 7.892, 8.449], [-2.005, 8.084, 8.466], [2.007, 3.987, 8.627], [-1.965, 4.117, 8.679], [-10.14, 12.022, 8.701], [-7.917, 11.141, 9.587], [-8.024, 8.34, 9.859], [0.077, 4.902, 9.911], [-3.992, 8.025, 9.888], [-0.063, 7.699, 9.922], [3.709, 3.808, 10.453], [-5.019, 9.978, 10.884], [-9.775, 12.995, 11.161], [-7.39, 12.517, 11.618], [-1.351, 1.865, 11.626], [-2.549, 6.984, 11.839], [-1.943, 4.351, 11.854], [-7.311, 9.925, 12.096], [-6.419, 7.236, 12.169], [0.075, 6.335, 12.146], [1.35, 3.533, 12.267], [-5.1, 11.906, 12.412], [-4.839, 5.254, 12.471], [-6.787, 14.765, 12.531], [-4.093, 8.813, 13.023], [-10.663, 13.198, 13.575], [-8.746, 15.227, 14.046], [-8.055, 12.584, 14.141], [-1.276, 1.774, 14.195], [-2.199, 6.723, 14.339], [-0.211, 4.572, 14.321], [-7.082, 7.625, 14.51], [-9.077, 9.792, 14.456], [-3.384, 3.951, 14.402], [-5.881, 10.373, 14.573], [-4.26, 8.808, 16.181], [1.56, 2.766, 15.872], [-5.047, 5.528, 16.035], [-10.907, 11.587, 15.892], [0.346, 6.166, 16.616], [-5.595, 12.175, 16.754], [-1.673, 4.144, 16.68], [-7.598, 10.177, 16.824], [-2.418, 6.924, 17.057], [-8.4, 12.995, 16.918], [-6.84, 7.38, 17.192], [-0.901, 1.35, 16.931], [-5.391, 9.974, 18.568], [0.56, 3.951, 18.387], [-3.864, 4.328, 18.45], [-9.893, 10.417, 18.433], [-4.596, 7.133, 18.889], [-10.675, 13.202, 18.674], [-2.608, 9.125, 18.881], [-8.679, 15.206, 18.714], [-8.008, 8.589, 19.582], [-1.948, 2.466, 19.416], [-1.324, 5.794, 19.51], [-7.328, 11.853, 19.418], [-6.338, 6.871, 21.14], [-0.315, 0.828, 21.011], [-4.995, 9.535, 21.191], [0.992, 3.522, 21.01], [-4.286, 4.765, 21.083], [-10.244, 10.792, 21.09], [-2.938, 7.441, 21.175], [-8.954, 13.506, 20.984], [-7.457, 11.737, 22.536], [-1.147, 5.948, 22.661], [-8.073, 8.404, 22.64], [-1.824, 2.648, 22.52]]}, "structure_relaxed_in_r2scan": {"lattice_angstrom": [[4.014, 4.014, 0.0], [-12.041, 12.041, 0.0], [-2.715, -0.953, 39.019]], "species": ["Ti", "Ti", "Ti", "Ti", "Sn", "Sn", "Sn", "Sn", "Sn", "Sn", "Sn", "Sn", "Ti", "Ti", "Ti", "Ti", "Ti", "Ti", "Ti", "Ti", "As", "As", "As", "As", "Ti", "As", "As", "Al", "Al", "Al", "Al", "Al", "Al", "As", "As", "As", "As", "As", "As", "Al", "Al", "Al", "Al", "Al", "Al", "As", "As", "As", "As", "As", "As", "Al", "Al", "Al", "Al", "Al", "Al", "As", "As", "As", "As", "As", "As", "Al", "Al", "Al", "Al", "Al", "Al", "As", "As", "As", "As", "As", "As", "Al", "Al", "Al", "Al", "Al", "Al", "As", "As", "As", "As", "As", "As", "Al", "Al", "Al", "Al", "Al", "Al", "As", "As", "As", "As", "As", "As", "Al", "Al", "Al", "Al", "Al", "Al", "As", "As", "As", "As", "As", "As", "Al", "Al", "Al", "Al", "Al", "Al", "As", "Ti", "As", "As", "As", "Ti", "Ti", "As", "Ti", "Ti", "Ti", "Ti", "Ti", "Ti", "As", "As", "Ti", "Ti", "Ti", "Sn", "Ti", "Sn", "Sn", "Sn", "Ti", "Ti", "Ti", "Ti", "Ti", "Ti", "Ti", "Ti", "Sn", "Sn", "Sn", "Sn", "Sn", "Sn", "Sn", "Sn", "Ti", "Ti", "Ti", "Ti", "Ti", "Ti", "Ti", "Ti", "Sn", "Sn", "Ti", "Ti", "Ti", "Ti", "Sn", "Sn", "Ti", "Ti", "Ti", "Ti"], "cartesian_positions_angstrom": [[-7.958, 14.106, -15.759], [-3.961, 6.122, -15.533], [-9.969, 12.077, -15.692], [-1.961, 8.149, -15.459], [-0.982, 5.412, -15.319], [-0.657, 1.042, -15.391], [-6.882, 6.94, -15.276], [-7.264, 11.16, -15.313], [1.909, 2.447, -14.05], [-5.842, 13.761, -13.938], [-4.332, 8.315, -13.78], [-3.595, 3.914, -13.783], [-5.149, 10.999, -13.442], [1.393, 5.267, -13.338], [-0.715, 3.369, -13.412], [-7.175, 8.944, -13.262], [-11.642, 11.91, -13.067], [-5.698, 5.894, -12.966], [-8.341, 12.46, -13.044], [-2.171, 6.308, -12.963], [-0.602, 1.682, -11.518], [-3.703, 10.754, -11.417], [-0.272, 5.286, -11.386], [-7.928, 10.469, -11.32], [1.62, 3.279, -11.376], [-3.971, 6.174, -11.19], [-7.95, 14.216, -11.146], [-10.008, 12.597, -10.84], [-5.82, 10.164, -10.05], [-5.966, 6.106, -9.828], [-2.025, 5.97, -9.804], [-9.909, 9.935, -9.782], [1.686, 5.932, -9.812], [1.881, 3.818, -8.65], [-5.933, 8.16, -8.537], [-1.985, 8.052, -8.5], [-2.101, 3.956, -8.464], [-10.028, 11.994, -8.476], [-5.924, 11.972, -8.427], [3.905, 3.99, -7.221], [-0.012, 3.947, -7.128], [-8.003, 12.068, -7.101], [-3.982, 8.062, -7.073], [-7.93, 8.081, -7.067], [-0.038, 8.023, -7.015], [-8.017, 10.072, -5.662], [-8.03, 14.077, -5.698], [-4.016, 6.046, -5.664], [-3.986, 10.067, -5.67], [-0.017, 1.951, -5.702], [-0.017, 5.971, -5.68], [-6.021, 6.021, -4.257], [-6.021, 10.034, -4.257], [-2.007, 2.007, -4.257], [-2.007, 6.021, -4.257], [-10.034, 10.034, -4.257], [2.007, 2.007, -4.257], [-6.021, 8.028, -2.838], [-6.021, 12.041, -2.838], [-2.007, 4.014, -2.838], [-2.007, 8.028, -2.838], [-10.034, 12.041, -2.838], [2.007, 4.014, -2.838], [-4.014, 4.014, -1.419], [-4.014, 8.028, -1.419], [0.0, 0.0, -1.419], [0.0, 4.014, -1.419], [-8.028, 8.028, -1.419], [-8.028, 12.041, -1.419], [-4.014, 6.021, 0.0], [-4.014, 10.034, 0.0], [0.0, 2.007, 0.0], [0.0, 6.021, 0.0], [-8.028, 10.034, 0.0], [-8.028, 14.048, 0.0], [-2.007, 2.007, 1.419], [-2.007, 6.021, 1.419], [-10.034, 10.034, 1.419], [2.007, 2.007, 1.419], [-6.021, 6.021, 1.419], [-6.021, 10.034, 1.419], [-2.007, 4.014, 2.838], [-2.007, 8.028, 2.838], [-10.034, 12.041, 2.838], [2.007, 4.014, 2.838], [-6.021, 8.028, 2.838], [-6.021, 12.041, 2.838], [0.0, 0.0, 4.257], [0.0, 4.014, 4.257], [-8.028, 8.028, 4.257], [-8.028, 12.041, 4.257], [-4.014, 4.014, 4.257], [-4.014, 8.028, 4.257], [0.003, 2.006, 5.703], [0.045, 6.026, 5.721], [-8.048, 10.039, 5.699], [-8.079, 14.065, 5.674], [-3.982, 6.015, 5.643], [-4.012, 10.02, 5.616], [-2.004, 10.008, 6.986], [-5.974, 9.97, 7.06], [-10.11, 10.054, 7.087], [-2.004, 6.034, 7.1], [-10.053, 14.047, 7.154], [-1.951, 2.039, 7.204], [-6.002, 12.029, 8.371], [-6.0, 7.898, 8.453], [-1.995, 8.081, 8.454], [2.012, 3.991, 8.612], [-1.963, 4.105, 8.621], [-10.11, 12.042, 8.657], [-7.94, 11.174, 9.641], [-8.013, 8.346, 9.835], [0.056, 4.831, 9.927], [-3.954, 8.002, 9.903], [-0.04, 7.684, 9.896], [3.645, 3.77, 10.483], [-5.023, 9.953, 10.86], [-9.834, 13.033, 11.084], [-7.472, 12.469, 11.704], [-1.396, 1.845, 11.644], [-2.583, 6.964, 11.869], [-1.965, 4.353, 11.932], [-7.28, 9.846, 12.128], [-6.422, 7.202, 12.161], [0.029, 6.319, 12.104], [1.398, 3.528, 12.357], [-5.121, 11.881, 12.385], [-4.913, 5.181, 12.53], [-6.811, 14.789, 12.526], [-4.01, 8.89, 13.047], [-10.731, 13.196, 13.495], [-8.74, 15.186, 14.11], [-8.227, 12.606, 14.194], [-1.242, 1.712, 14.21], [-2.204, 6.743, 14.373], [-0.22, 4.594, 14.349], [-7.081, 7.614, 14.493], [-9.126, 9.757, 14.457], [-3.366, 3.877, 14.418], [-5.915, 10.401, 14.594], [-4.256, 8.816, 16.159], [1.507, 2.682, 15.828], [-5.084, 5.503, 15.968], [-10.903, 11.638, 15.836], [0.314, 6.166, 16.659], [-5.626, 12.178, 16.77], [-1.698, 4.137, 16.702], [-7.636, 10.175, 16.818], [-2.452, 6.926, 17.087], [-8.449, 13.002, 16.965], [-6.853, 7.367, 17.182], [-0.921, 1.328, 16.956], [-5.41, 9.964, 18.543], [0.546, 3.921, 18.364], [-3.909, 4.363, 18.441], [-9.941, 10.436, 18.403], [-4.629, 7.154, 18.904], [-10.72, 13.196, 18.739], [-2.64, 9.143, 18.904], [-8.717, 15.199, 18.761], [-8.051, 8.589, 19.544], [-2.004, 2.494, 19.39], [-1.306, 5.791, 19.515], [-7.346, 11.814, 19.415], [-6.354, 6.884, 21.156], [-0.39, 0.829, 21.018], [-5.003, 9.541, 21.168], [0.954, 3.475, 21.0], [-4.306, 4.77, 21.092], [-10.305, 10.809, 21.067], [-2.965, 7.451, 21.174], [-8.977, 13.478, 20.996], [-7.488, 11.7, 22.549], [-1.185, 5.955, 22.642], [-8.035, 8.517, 22.645], [-1.933, 2.649, 22.502]]}}], "notes_on_the_results": {"notes": ["in cell 1 the two interfaces together are rich in the semiconductor's anions, as the search could choose among a face's endings and add atoms; a real contact with fewer to draw on could have another barrier", "in its cell the two crystals have mixed, so the interface isn't abrupt: the barrier there is that of the mixed layer found, and not of the contact's own crystal and face, and the interface energy includes the heat of that reaction, as far as this thin cell and short search let it go", "the search could add or remove atoms at the chemical potentials given, as if from a reservoir, and the interface energy includes what that gained; had the two crystals been their only source, with pure elements left over, the same cells would give 1.05 J/m², or less if those elements reacted in turn"]}, "run_times": ["structure search with the learned potential PET-MAD (177 atoms): 881 s on 16 vCPUs (AMD EPYC).", "r²SCAN relaxation in our DFT code (177 atoms): 1,087 s on 16 vCPUs (AMD EPYC).", "r²SCAN single point in our DFT code (177 atoms): 820 s on 60 vCPUs (AMD EPYC)."]}